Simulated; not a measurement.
{"formula": "NpOCl4", "space_group": "I4/m", "property": "band gap", "method": {"name": "HSE06, without phonons or spin–orbit coupling", "program": "dft", "known_error": "We have no test on such magnets, and in our tests on four magnetic dioxides of actinides HSE06 missed the measured gap by 0.3 eV on average."}, "notes": ["Whether the gap is direct is judged in the zone of the magnetic cell, which is twice as large as the crystal's primitive cell and folds its bands.", "Spin–orbit coupling, which is left out, splits a partly filled f shell, and may change this gap markedly.", "The remaining notes are on the crystal's structure and ground state.", "A partly filled 5f shell has several states in r²SCAN, and a calculation can end in one that is up to 0.1 eV per atom above the lowest, with another gap and another ranking of the magnetic orders.", "The ground state's moments on neptunium are the spins alone, without the orbital moments that spin–orbit coupling brings. The real moments on neptunium, and their order, may be quite different, or they may vanish.", "r²SCAN puts the filled 5f levels of neptunium too high and the empty ones too low, so the real gap may be much wider than r²SCAN's, as it was by 1.5 to 2 eV in our tests of three dioxides.", "r²SCAN+rVV10 can choose the wrong magnetic order, or give one to a crystal that really has none."], "caution": "The crystal's structure or ground state is in some doubt; see the notes after the results.", "structure": {"cell": {"a": 8.758, "c": 4.047}, "sites": [["Np", "2a", 0, 0, 0], ["O", "2b", 0, 0, 0.5], ["Cl", "8h", 0.0727, 0.2708, 0]], "relaxed_in": "r²SCAN+rVV10", "starting_structure": "a calculated one, made by putting other elements into a structure from the Materials Project or the Crystallography Open Database and relaxing it with the learned potential PET-OMat"}, "values": {"band_gap_eV": 2.59, "gap_type": "indirect", "least_direct_gap_eV": 2.63, "band_gap_with_spin_orbit_eV": null}, "ground_state": {"method": "r²SCAN+rVV10", "program": "dft", "energy_above_hull_meV_per_atom": 25, "band_gap_eV": 1.67, "band_gap_with_spin_orbit_eV": 1.34, "magnetic_order": "antiferromagnetic"}, "notes_on_the_results": {"notes": ["HSE06 with spin–orbit coupling isn't set up here for magnets. The change that the coupling makes in r²SCAN+rVV10 would leave a gap of 2.26 eV, but what it does to this partly filled shell there needn't hold in HSE06.", "The remaining notes are on the crystal's structure and ground state.", "The crystal's relaxation moved far from the starting structure."]}, "run_times": {"this_property": ["HSE06 single point with band energies, 2 runs (12 atoms, 36 k-points, bands at 10 k-points, spin-polarised): 6.0 to 8.0 min each on 16 vCPUs.", "PBEsol+U single point, 2 runs (12 atoms, 12 k-points, spin-polarised): 13 to 17 s each on 4 vCPUs.", "PBEsol+U search for the lowest filling of the orbitals (12 atoms, 12 k-points, spin-polarised, light settings): 13 s on 4 vCPUs (Intel Xeon).", "Together these used 3.8 vCPU-hours."]}}